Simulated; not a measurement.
{"formula": "BaAgSe2", "space_group": "P4/mmm", "property": "plasma frequency and Fermi velocity", "method": {"name": "r²SCAN+rVV10", "program": "The DFT code and BoltzTraP2 26.3.1", "known_error": "In our tests on 28 metals, its plasma frequencies missed the measured ones by 13% in the median and were mostly too high, most of all in the magnets Fe and FeSn, at 1.7 and 2.6 times the measured."}, "notes": ["BoltzTraP2 interpolated the bands from 420 irreducible k-points. The sums over the Fermi surface are at 300 K, without spin–orbit coupling. The plasma frequency is Drude's, unscreened. All electrons are taken to have one mean free path λ, which isn't calculated. Correlations that make electrons heavier are left out."], "structure": {"cell": {"a": 5.186, "c": 4.306}, "sites": [["Ag", "1a", 0, 0, 0], ["Ba", "1d", 0.5, 0.5, 0.5], ["Se", "2f", 0, 0.5, 0]], "relaxed_in": "r²SCAN+rVV10", "starting_structure": "a calculated one from the Alexandria database"}, "values": {"plasma_frequency_eV": 4.0, "rms_fermi_velocity_1e5_m_per_s": 7.8, "resistivity_times_mean_free_path_1e-16_ohm_m2": 27.1, "lowest_plasma_frequency_eV": 0.45, "highest_plasma_frequency_eV": 4.89, "resistivity_times_mean_free_path_along_best_axis_1e-16_ohm_m2": 18.3, "resistivity_times_mean_free_path_along_worst_axis_1e-16_ohm_m2": 664}, "ground_state": {"method": "r²SCAN+rVV10", "program": "dft", "energy_above_hull_meV_per_atom": 74, "magnetic_order": "none"}, "notes_on_the_results": {"notes": ["The plasma frequency is 4.89 eV in the ab plane and 0.45 along c, with a root mean square of 4.00. On their own k-mesh, these sums have 0.29 states per eV and atom at the Fermi level.", "The resistivity times λ is 18.3 × 10⁻¹⁶ Ω m² in the ab plane and 664 along c, with a harmonic mean of 27.1.", "The remaining notes are on the crystal's structure and ground state.", "The crystal's relaxation began in space group P4mm with 4 atoms in the primitive cell, and ended within 0.03 Å of the higher symmetry of space group P4/mmm."]}, "run_times": {"this_property": ["r²SCAN+rVV10 single point with band energies, 2 runs (4 atoms, 384 k-points): 13 s (bands at 180 k-points) and 17 s (bands at 80 k-points) on 4 vCPUs (Intel Xeon).", "r²SCAN+rVV10 single point with band energies, 3 runs (4 atoms, 384 k-points): from 13 s (bands at 320 k-points) to 17 s (bands at 420 k-points) on 16 vCPUs (Intel Xeon), summing to 43 s.", "BoltzTraP2, band interpolation and Boltzmann transport, 3 runs (4 atoms, 3 bands): from 4 s (80 irreducible k-points) to 5 s (420 irreducible k-points) on 4 vCPUs (AMD EPYC), summing to 14 s.", "Together these used 14 vCPU-minutes."]}}